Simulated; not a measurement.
{"formula": "Mo2CoPt8", "space_group": "C2/m", "property": "Bader charges", "method": {"name": "r²SCAN, with Bader's analysis of the density", "program": "our DFT code", "known_error": "In our tests on over 100 crystals, our DFT code's and VASP's mean charges of an element differed by 0.01 e in the median, and by about 0.3 e at most, in perchlorates, where our DFT code's match a calculation with all the electrons."}, "notes": ["Sites are numbered by element in the order of the structure's list, and are given only where an element's atoms differ by 0.05 e or more.", "A Bader charge is not an oxidation state: in a salt it's usually smaller, and in an alloy it also counts how the atoms share the space.", "Our own script averages the atoms' charges, and gives any maximum of the density on a bond between two like atoms of a non-metal or metalloid to those atoms.", "Electrons between the atoms, as in an electride, count as an atom's unless the density has a maximum there.", "The values leave out spin–orbit coupling.", "The remaining notes are on the crystal's structure and ground state.", "r²SCAN puts the magnetic metals Cr, Fe and Co too low in energy beside many of their compounds, so one that has been made can seem unstable, most of all where that element is among its competing phases.", "r²SCAN can give a metal moments that are too large, or that the real one lacks, and can choose the wrong order."], "caution": "The crystal's structure or ground state is in some doubt; see the notes after the results.", "structure": {"cell": {"a": 14.173, "b": 3.87, "c": 6.216, "beta": 104.83}, "sites": [["Mo", "4i", 0.2719, 0, 0.3662], ["Co", "2a", 0, 0, 0], ["Pt", "4i", 0.0939, 0, 0.4537], ["Pt", "4i", 0.1818, 0, 0.9174], ["Pt", "4i", 0.3616, 0, 0.8089], ["Pt", "4i", 0.4519, 0, 0.2664]], "relaxed_in": "r²SCAN", "starting_structure": "a calculated one from the Alexandria database"}, "values": {"mean_charges_e": {"Mo": 1.1, "Co": 0.71, "Pt": -0.36}, "charges_of_unlike_sites_e": {"Pt1": -0.4, "Pt2": -0.34, "Pt3": -0.4, "Pt4": -0.31}, "mean_basin_volumes_Å3": {"Mo": 12.3, "Co": 10.2, "Pt": 16.3}}, "ground_state": {"method": "r²SCAN", "program": "our DFT code", "energy_above_hull_meV_per_atom": 56, "magnetic_order": "ferromagnetic", "kind_of_order_is_decided_in_this_method": false}, "notes_on_the_results": {"notes": ["The remaining notes are on the crystal's structure and ground state.", "The magnetic order is undecided, since the lowest states are too close to rank with confidence."]}, "run_times": {"this_property": ["Our DFT code, r²SCAN single point with Bader charges (11 atoms, 588 k-points, spin-polarised): 2.4 min on 16 vCPUs (Intel Xeon)."]}}